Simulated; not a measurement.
{"formula": "V", "space_group": "Pm-3n", "property": "orbital make-up of the electronic states", "method": {"name": "r²SCAN, with Löwdin's projections of the states", "program": "our DFT code", "known_error": "In our tests on 61 crystals, our DFT code and VASP agreed within 0.05 eV on a centre and 1 point on a share nine times in ten, but another choice of orbitals often changes a share by 10 to 60% of itself, and typically moves a centre by 0.1 eV, or by 0.3 for an early metal's d and 0.7 for a metal's p."}, "notes": ["Our DFT code projects the states on free atoms' orbitals, made orthogonal by Löwdin's method, and our own script averages over energy, so counts and shares are approximate.", "A shell's centre is the mean energy of the middle 80% of its filled states, over all its element's atoms, and its marks are the means around their 10% and 90% points. Its count includes its share of the bonds, so a formally empty shell has one too.", "Energies are from the Fermi level, and states are counted down to −17 eV. A shell may have gaps between its marks, so its centre is a mean and needn't be a level. Weight in a distant band can pull a mark far out, and the centre too.", "Densities of states are of both spins, and are converged to about 5%, except beside narrow peaks and in dips. Those at the Fermi level are averaged over about 0.1 eV, so beside a steep edge they take in its tail.", "The rest of the states lies in shells that aren't named, such as most elements' outer s, or in no orbital, as between the atoms. Most metals' empty p shells aren't projected on, so their neighbours' counts and shares take in part of that weight."], "caution": "The crystal's structure or ground state is in some doubt; see the notes after the results.", "structure": {"cell": {"a": 4.764}, "sites": [["V", "2a", 0, 0, 0], ["V", "6c", 0.25, 0, 0.5]], "relaxed_in": "r²SCAN", "starting_structure": "a calculated one from the Alexandria database"}, "values": {"filled_shells": {"V 3d": {"electrons_per_atom": 4.0, "centre_eV": -1.39, "lower_mark_eV": -2.9, "upper_mark_eV": -0.3}}, "states_at_the_fermi_level_per_eV_per_atom": 0.75, "mean_states_per_eV_per_atom_in_ranges_from_the_fermi_level": {"−1.5 to 0 eV": 1.83, "−0.3 to 0 eV": 1.19, "0 to 0.3 eV": 1.16, "0 to 1.5 eV": 0.9}, "shares_at_the_fermi_level_percent": {"V 3d": 90, "the rest": 10}, "states_at_the_fermi_level_per_eV_per_atom_of_its_element": {"V 3d": 0.68}}, "ground_state": {"method": "r²SCAN", "program": "our DFT code", "energy_above_hull_meV_per_atom": 41, "magnetic_order": "antiferromagnetic"}, "notes_on_the_results": {"notes": ["Within 1.5 eV of the Fermi level the density of states, per eV and atom and averaged over about 0.1 eV, is highest (2.29) at −0.95 eV. It stays above half of that from −1.58 to −0.12 eV, which reaches beyond those 1.5 eV. Within 1.5 eV of the Fermi level it is lowest (0.40) at +1.00 eV.", "The remaining notes are on the crystal's structure and ground state.", "The crystal lies 41 meV per atom above another structure of this formula, a measured one (COD 4302557) in space group Im-3m.", "DFT often gives a metal weak moments that the real one lacks, so this one's may not be real."]}, "run_times": {"this_property": ["Our DFT code, r²SCAN single point with density of states (8 atoms, 8×8×8 k-mesh, 14×14×14 k-mesh for the density of states, spin-polarised): 22 s on 16 vCPUs (AMD EPYC)."]}}